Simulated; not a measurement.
{"formula": "AgPdTi2F11", "space_group": "C2/m", "property": "orbital make-up of the electronic states", "method": {"name": "r²SCAN, with Löwdin's projections of the states", "program": "our DFT code", "known_error": "In our tests on 61 crystals, our DFT code and VASP agreed within 0.05 eV on a centre and 1 point on a share nine times in ten, but another choice of orbitals often changes a share by 10 to 60% of itself, and typically moves a centre by 0.1 eV, or by 0.3 for an early metal's d and 0.7 for a metal's p."}, "notes": ["Our DFT code projects the states on free atoms' orbitals, made orthogonal by Löwdin's method, and our own script averages over energy, so counts and shares are approximate.", "A shell's centre is the mean energy of the middle 80% of its filled states, over all its element's atoms, and its marks are the means around their 10% and 90% points. Its count includes its share of the bonds, so a formally empty shell has one too.", "What a shell has below the lowest energy that is counted, as in the 2s bands of N, O and F, is left out, so its count can be short.", "Energies are from the valence-band top, and states are counted down to −12 eV. A shell may have gaps between its marks, so its centre is a mean and needn't be a level. Weight in a distant band can pull a mark far out, and the centre too.", "The shares of the highest filled and the lowest empty state are means over any states that are degenerate with them. Those within 0.3 eV can differ, since a flatter band nearby can outweigh that state.", "The rest of the states lies in shells that aren't named, such as most elements' outer s, or in no orbital, as between the atoms. Most metals' empty p shells aren't projected on, so their neighbours' counts and shares take in part of that weight.", "The remaining notes are on the crystal's structure and ground state.", "r²SCAN can choose the wrong magnetic order, or give one to a crystal that really has none."], "caution": "The crystal's structure or ground state is in some doubt; see the notes after the results.", "values": {"filled_shells": {"Ag 4d": {"electrons_per_atom": 9.9, "centre_eV": -0.77, "lower_mark_eV": -2.2, "upper_mark_eV": -0.2}, "Pd 4d": {"electrons_per_atom": 8.2, "centre_eV": -2.43, "lower_mark_eV": -5.9, "upper_mark_eV": -1.3}, "Ti 3d": {"electrons_per_atom": 1.7, "centre_eV": -5.69, "lower_mark_eV": -6.9, "upper_mark_eV": -3.1}, "F 2p": {"electrons_per_atom": 5.5, "centre_eV": -4.65, "lower_mark_eV": -6.5, "upper_mark_eV": -3.1}}, "shares_within_0.3_eV_of_the_valence_band_top_percent": {"Ag 4d": 83, "F 2p": 12, "Ti 3d": 3, "the rest": 2}, "shares_within_0.3_eV_of_the_conduction_band_bottom_percent": {"Pd 4d": 72, "F 2p": 14, "Ti 3d": 8, "the rest": 5}, "shares_of_the_highest_filled_state_percent": {"Ag 4d": 79, "F 2p": 15, "Ti 3d": 3, "Pd 4d": 1, "the rest": 3}, "shares_of_the_lowest_empty_state_percent": {"Pd 4d": 73, "F 2p": 13, "Ti 3d": 9, "the rest": 5}}, "structure": {"cell": {"a": 9.153, "b": 6.783, "c": 7.443, "beta": 116.29}, "sites": [["Ag", "2a", 0, 0, 0], ["Pd", "2c", 0, 0, 0.5], ["Ti", "4i", 0.493, 0, 0.7641], ["F", "2d", 0, 0.5, 0.5], ["F", "4g", 0, 0.3392, 0], ["F", "4i", 0.2651, 0, 0.6575], ["F", "4i", 0.288, 0, 0.1107], ["F", "8j", 0.0178, 0.2236, 0.3043]], "relaxed_in": "r²SCAN", "starting_structure": "a calculated one from the Open Quantum Materials Database"}, "ground_state": {"method": "r²SCAN", "program": "our DFT code", "energy_above_hull_meV_per_atom": 31, "magnetic_order": "antiferromagnetic"}, "notes_on_the_results": {"notes": ["The remaining notes are on the crystal's structure and ground state.", "Without a U, the gap in r²SCAN of a compound with moments on an open d shell can be several times too narrow."]}, "run_times": {"this_property": ["Our DFT code, r²SCAN single point with density of states (30 atoms, 60 k-points, 480-point k-mesh for the density of states, spin-polarised): 7.4 min on 16 vCPUs (AMD EPYC)."]}}